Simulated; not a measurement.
{"formula": "Rb2Ag4S3", "space_group": "C2/m", "property": "point defect", "of": {"defect": "Ba on Rb's site", "site_is_one_of": [["Rb", "4i", 0.1688, 0, 0.3407], ["Rb", "4i", 0.3113, 0, 0.1581]]}, "method": {"name": "HSE06 supercell at one k-point, with the atoms held where r²SCAN left them after a search in PBEsol, and corrected for its size", "program": "VASP 6.6.1, with our DFT code for the band gap and the permittivities, and pydefect 0.10.1 for the correction"}, "notes": ["Only the nearest neighbours are listed, so longer bonds may be left out.", "A shallow level's depth isn't the hybrid's own, since the model takes its mass and permittivity from the study in r²SCAN.", "The remaining notes are on the crystal's structure and ground state.", "r²SCAN puts Cu's and Ag's filled d levels too high, so such a compound's gap is typically 0.6 to 1.1 eV too narrow, and can close."], "caution": "Some of these results are doubtful; see the notes after them.", "structure": {"cell": {"a": 18.093, "b": 4.3, "c": 11.851, "beta": 108.39}, "sites": [["Rb", "4i", 0.1688, 0, 0.3407], ["Rb", "4i", 0.3113, 0, 0.1581], ["Ag", "4i", 0.0841, 0, 0.5833], ["Ag", "4i", 0.0873, 0, 0.0079], ["Ag", "4i", 0.4813, 0, 0.8688], ["Ag", "4i", 0.4882, 0, 0.6258], ["S", "4i", 0.0324, 0, 0.7742], ["S", "4i", 0.347, 0, 0.8929], ["S", "4i", 0.3614, 0, 0.4596]], "relaxed_in": "r²SCAN", "starting_structure": "a calculated one from the Materials Project"}, "values": {"host_band_gap_eV": 0.94, "stable_charges": [1, 0], "transition_levels": [{"charges": "+1/0", "above_valence_band_eV": 0.92, "below_conduction_band_eV": 0.02, "kind": "shallow donor"}]}, "ground_state": {"method": "r²SCAN", "program": "our DFT code", "energy_above_hull_meV_per_atom": 1, "magnetic_order": "none"}, "notes_on_the_results": {"notes": ["Charges from +1 to −1 were calculated, in a supercell of 54 atoms whose images lie 11.1 Å apart. There, at one mean-value k-point, away from Γ, VASP relaxed eleven defect structures with PBEsol, and then, with r²SCAN, the best at each charge that the defect held. A relaxation stops, often at its first step in the second functional, once it is predicted to gain under 4 meV more in the first or 8 meV in the second, and that gain is counted. One that runs out of steps may have up to 50 meV left. The size correction (after Kumagai and Oba) uses a static permittivity of 8 to 22 by axis, from our DFT code's perturbation theory with r²SCAN. That functional gives this crystal a direct gap of only 0.44 eV, so the permittivity is a rough one, from a coarse k-mesh that avoids the points of high symmetry.", "VASP then ran HSE06 on two of the defect's structures and on the perfect cell, with the atoms held. Those are the states that were stable in r²SCAN or might become so, and the hybrid hasn't tested any other charge. The valence-band top is the perfect cell's highest level, moved by r²SCAN's step from its k-point to the true top, and the gap of 0.9 eV is HSE06's by our DFT code.", "As the Fermi level rises through the gap, the defect's charge goes from +1 to 0. (+1/0) is shallow: no deeper state of its electron was found, and a hydrogen-like model with a calculated band mass of 0.31 free-electron masses binds it by roughly 0.022 eV. No negative state was found to be stable in the gap.", "Counting from the valence-band top, the study from r²SCAN's energies, in the same gap, has (+1/0) shallow, about 0.022 eV from the conduction-band bottom by a hydrogen-like model.", "At a charge of +1, it has 6 S at 3.27 to 3.41 Å, 7 Ag at 3.69 to 3.85 Å and 1 Rb at 3.98 Å, where Rb had 6 S at 3.40 to 3.48 Å, 7 Ag at 3.72 to 3.88 Å and 1 Rb at 3.85 Å.", "In HSE06 some of the charge is in a band at a charge of 0, so that state is left out.", "It didn't settle on every site, so a lower one may have been missed. At a charge of −1 the extra electrons spread widely from each of the search's usual starting structures that settled in PBEsol, whose conduction band lies too low. So four distorted starting structures were relaxed again at a k-point where that band lies 0.33 eV higher. None gave a settled structure with those electrons localised in the gap. A DX centre isn't ruled out.", "These further numbers aren't settled. A state at a charge of 0 isn't counted, since some of the charge is in a band. If it is counted, then by HSE06's own states, at +1 and 0, (+1/0) lies 0.12 eV inside the conduction band. The energy of so spread an electron depends on the cell. At its one k-point, the perfect crystal's lowest empty level lies 0.43 eV above the conduction-band bottom, and the electron gains up to 0.10 eV by exchange with itself."], "on_the_method": {"known_error": "Twenty donors' levels were 0.13 eV from measured ones on average, but the eight deeper than 0.1 eV were 0.3 off and the worst 1.2."}}, "run_times": {"this_property": ["Our DFT code, r²SCAN single point (18 atoms, 24 k-points): 15 s on 4 vCPUs (AMD EPYC).", "Our DFT code, HSE06 single point, 2 runs (18 atoms, 60 k-points): 3.3 to 4.1 min each on 32 vCPUs (AMD EPYC).", "Our DFT code, r²SCAN single point with band energies (18 atoms, 60 k-points, bands at 4 k-points): 25 s on 4 vCPUs (AMD EPYC).", "Our DFT code, r²SCAN DFPT permittivity and Born charges with their ground state (18 atoms, 25 k-points): 4.7 min on 16 vCPUs (AMD EPYC).", "Our DFT code, r²SCAN DFPT Γ-point phonons with their ground state (18 atoms, 25 k-points): 23 min on 16 vCPUs (AMD EPYC).", "pydefect, finite-size charge corrections, 11 runs: 2 to 3 s each on 4 vCPUs (AMD EPYC), summing to 27 s.", "Its runs, timed or not, include those on the perfect crystal, and the semilocal search for the defect's structures."]}}